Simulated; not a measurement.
{"formula": "Co2RuIr2", "space_group": "P-3m1", "property": "altermagnetism and spin splitting", "method": {"name": "r²SCAN", "program": "dft", "known_error": "Its classing of a given order agreed with a second analysis for all 137 antiferromagnets in our tests, so it is as sure as the calculated order and structure."}, "notes": ["The values leave out spin–orbit coupling.", "The remaining notes are on the crystal's structure and ground state.", "r²SCAN puts the magnetic metals Cr, Fe and Co too low in energy beside many of their compounds, so one that has been made can seem unstable, most of all where that element is among its competing phases.", "r²SCAN can give a metal moments that are too large, or that the real one lacks, and can choose the wrong order."], "caution": "The crystal's structure or ground state is in some doubt; see the notes after the results.", "structure": {"cell": {"a": 2.661, "c": 10.542}, "sites": [["Co", "2d", "1/3", "2/3", 0.4113], ["Ru", "1a", 0, 0, 0], ["Ir", "2d", "1/3", "2/3", 0.7913]], "relaxed_in": "r²SCAN", "starting_structure": "a calculated one from the Alexandria database"}, "values": {"is_altermagnet": false, "largest_spin_moment_within_a_sphere_μB": 2.04}, "ground_state": {"method": "r²SCAN", "program": "dft", "energy_above_hull_meV_per_atom": 62, "magnetic_order": "antiferromagnetic", "kind_of_order_is_decided_in_this_method": false}, "notes_on_the_results": {"notes": ["In the calculated order, spins are parallel out to 8.76 Å, and opposed in all of the Co–Co pairs at 8.81 Å and in all at 9.20 Å. The real crystal's pattern can be another.", "It isn't an altermagnet, since a translation takes one spin's atoms to the other's, which makes the two spins' bands the same at every k-point. None of the orders that were searched is one.", "The remaining notes are on the crystal's structure and ground state.", "The magnetic order is undecided, since the lowest states are too close to rank with confidence."]}}